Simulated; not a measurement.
{"formula": "Cs2Cd3Te4", "space_group": "Ibam", "property": "relaxed structure and ground state", "method": {"name": "revPBE", "program": "dft", "in_general": "The crystal is relaxed with density functional theory in a plane-wave PAW code, using revPBE, a GGA functional, with spin. DFT starts from a learned potential's guess (PET-MAD or PET-OMat) where that lies near the starting structure, and from the starting structure too where the guess goes far. A few collinear magnetic orders are tried wherever a moment survives, and the relaxation keeps the starting symmetry unless such an order lowers it. All this is at 0 K, for perfectly ordered crystals, without zero-point energy, spin–orbit coupling, a Hubbard U or long-range dispersion forces.", "caveats": ["Spin–orbit coupling, which is left out, may narrow this gap. In our tests on 257 tellurides, pooled over methods from PBE and r²SCAN to hybrids and G₀W₀, it took 0.2 eV off the gap in the median, and up to 0.6."]}, "structure": {"cell": {"a": 7.047, "b": 13.65, "c": 16.245}, "sites": [["Cs", "8j", 0.2342, 0.3759, 0], ["Cd", "4a", 0, 0, 0.25], ["Cd", "8g", 0, 0.274, 0.25], ["Te", "16k", 0.2206, 0.867, 0.3533]], "relaxed_in": "revPBE", "starting_structure": "a measured one from the Crystallography Open Database", "before_relaxation": {"space_group": "Ibam", "cell": {"a": 6.667, "b": 13.01, "c": 15.39}, "sites": [["Cs", "8j", 0.2312, 0.378, 0], ["Cd", "4a", 0, 0, 0.25], ["Cd", "8g", 0, 0.2719, 0.25], ["Te", "16k", 0.2264, 0.8697, 0.3593]]}}, "values": {"volume_Å3_per_atom": 43.4, "density_g_per_cm3": 4.73, "formation_energy_eV_per_atom": -0.758, "band_gap_eV": 1.65, "least_direct_gap_eV": 1.65, "magnetic_order": "none"}, "measured": ["Measured at an unlisted temperature: a = 6.667 Å, b = 13.010 Å and c = 15.390 Å (Narducci and Ibers, Journal of Alloys and Compounds 306, 170, 2000; COD 1521662). The relaxed volume is 17.1% larger. In the measured cell, the relaxed fractional coordinates put every atom within 0.11 Å of its measured place."], "notes_on_the_results": {"notes": ["Relaxed Cs₂Cd₃Te₄: space group Ibam, 18 atoms in the primitive cell, 43.40 Å³ per atom, 4.73 g/cm³", "Neighbours: Cs has 8 Te at 4.08 to 4.33 Å [CsTe₈ cube]. Cd1 has 4 Te at 2.92 Å [CdTe₄ tetrahedron, angles 103 to 116°]. Cd2 has 4 Te (2 at 2.88 and 2 at 2.99 Å) and 2 Cd at 3.58 Å [CdTe₄ tetrahedron, angles 100 to 128°]. Te has 3 Cd (1 at 2.88, 1 at 2.92 and 1 at 2.99 Å) and 4 Cs at 4.08 to 4.33 Å.", "Formation energy: −0.758 eV per atom, from bcc Cs (space group Im-3m), hcp Cd (space group P6_3/mmc) and trigonal Te (space group P3_121).", "Magnetism: no moments survive from a start with parallel spins.", "Band gap (revPBE): 1.65 eV, direct, at Γ. Spin–orbit coupling, which is left out, may narrow this gap. In our tests on 257 tellurides, pooled over methods from PBE and r²SCAN to hybrids and G₀W₀, it took 0.2 eV off the gap in the median, and up to 0.6."]}, "run_times": {"this_calculation": ["revPBE single point (18 atoms, 24 k-points, spin-polarised): 31 s on 4 vCPUs (AMD EPYC).", "revPBE relaxation (18 atoms, 24 k-points, 7 steps): 56 s on 4 vCPUs (Intel Xeon).", "revPBE relaxation (18 atoms, 72 k-points, 2 steps): 9 s on 16 vCPUs (AMD EPYC).", "revPBE single point with band energies (18 atoms, 24 k-points, bands at 48 k-points): 18 s on 16 vCPUs (Intel Xeon).", "revPBE single point with band energies (18 atoms, 24 k-points, bands at 4 k-points): 35 s on 4 vCPUs (Intel Xeon).", "Together these used 15 vCPU-minutes."]}}